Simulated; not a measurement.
{"formula": "Y7C2Bi3", "space_group": "Cmmm", "property": "magnetic moments under pressure", "method": {"name": "r²SCAN+rVV10, from cells of slightly less and more volume with the shape and atoms relaxed, at 0 K", "program": "dft", "known_error": "In our tests of r²SCAN on three strongly magnetic metals, the net moment's fall with pressure was within 12% of the measured one in two of them, but three times too small in YFe₂, and in 29 crystals whose d ln m/d ln V was 1 or more, another meta-GGA found no magnetic order in half, and typically differed by a factor of two in the rest."}, "notes": ["The values leave out spin–orbit coupling.", "The remaining notes are on the crystal's structure and ground state.", "r²SCAN+rVV10 can give a metal moments that are too large, or that the real one lacks, and can choose the wrong order."], "caution": "Some of these results are doubtful; see the notes after them.", "values": {"log_moment_slope_with_log_volume": 3.14, "hydrostatic_bulk_modulus_GPa": 66.1}, "structure": {"cell": {"a": 4.899, "b": 25.014, "c": 4.823}, "sites": [["Y", "2a", 0, 0, 0], ["Y", "4i", 0, 0.1983, 0], ["Y", "4i", 0, 0.402, 0], ["Y", "4j", 0, 0.097, 0.5], ["C", "4i", 0, 0.0986, 0], ["Bi", "2c", 0.5, 0, 0.5], ["Bi", "4j", 0, 0.3116, 0.5]], "relaxed_in": "r²SCAN+rVV10", "starting_structure": "a calculated one from the Alexandria database"}, "ground_state": {"method": "r²SCAN+rVV10", "program": "dft", "energy_above_hull_meV_per_atom": 47, "magnetic_order": "antiferromagnetic", "kind_of_order_is_decided_in_this_method": false}, "notes_on_the_results": {"notes": ["With 2% less and more volume (steps of 0.02 in ln V), and the shape and atoms relaxed, in the same magnetic order, the pressure changes by +1.40 and −1.25 GPa, which is a bulk modulus of 66.1 GPa. Each 1% of volume changes a by 0.19%, b by 0.50% and c by 0.31%.", "The integral of the spin density's size, which is 0.15 μB per atom, changes by −6.27% when squeezed and by +6.28% when stretched, so d ln m/d ln V is 3.14.", "Its elastic constants didn't settle whether the structure is mechanically stable, and these results are for it with its symmetry kept.", "The remaining notes are on the crystal's structure and ground state.", "The magnetic order is undecided, since the lowest states are too close to rank with confidence."]}, "run_times": {"this_property": ["r²SCAN+rVV10 relaxation in a fixed cell, 6 runs (24 atoms, 180 k-points, spin-polarised): from 81 s (3 steps) to 9.7 min (5 steps) on 16 vCPUs, summing to 34 min."]}}